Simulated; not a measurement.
{"formula": "Ca3Pt4In7", "space_group": "C2/m", "property": "electric field gradients and quadrupole couplings", "method": {"name": "r²SCAN", "program": "dft", "known_error": "These runs use's own PAW data, which differ from the ground state's."}, "notes": ["The gradients are for atoms at rest. Vzz is the tensor's principal value of largest size. A coupling is the size of eQVzz/h, for the isotope's tabulated quadrupole moment Q (Stone, IAEA, INDC(NDS)-0833, 2021). A site's number counts its element's sites in the structure's order.", "Spin–orbit coupling is left out, which can move the gradients at and beside Pt and In. In our tests it moved some heavy elements' by next to nothing, and Bi's in Bi₂Se₃ by over half."], "caution": "Some of these results are doubtful; see the notes after them.", "values": {"sites": {"Ca1": {"Vzz_1e21_V_per_m2": 1.25, "asymmetry": 0.74, "isotope": "43Ca", "quadrupole_coupling_size_MHz": 1.23, "highest_NQR_line_MHz": 0.249}, "Ca2": {"Vzz_1e21_V_per_m2": 2.89, "asymmetry": 0.29, "isotope": "43Ca", "quadrupole_coupling_size_MHz": 2.85, "highest_NQR_line_MHz": 0.606}, "Pt1": {"Vzz_1e21_V_per_m2": 19.3, "asymmetry": 0.47, "Vzz_axis": "at 77° to its shortest bond (to In)"}, "Pt2": {"Vzz_1e21_V_per_m2": -10.3, "asymmetry": 0.2, "Vzz_axis": "at 18° to its shortest bond (to In)"}, "In1": {"Vzz_1e21_V_per_m2": -8.73, "asymmetry": 0.08, "isotope": "115In", "quadrupole_coupling_size_MHz": 163, "highest_NQR_line_MHz": 27.2}, "In2": {"Vzz_1e21_V_per_m2": 11.3, "asymmetry": 0.09, "isotope": "115In", "quadrupole_coupling_size_MHz": 211, "highest_NQR_line_MHz": 35.1}, "In3": {"Vzz_1e21_V_per_m2": -7.3, "asymmetry": 0.82, "isotope": "115In", "quadrupole_coupling_size_MHz": 136, "highest_NQR_line_MHz": 21.4}, "In4": {"Vzz_1e21_V_per_m2": 11.1, "asymmetry": 0.81, "isotope": "115In", "quadrupole_coupling_size_MHz": 207, "highest_NQR_line_MHz": 32.6}}}, "structure": {"cell": {"a": 16.588, "b": 4.461, "c": 10.053, "beta": 122.48}, "sites": [["Ca", "2a", 0, 0, 0], ["Ca", "4i", 0.3059, 0, 0.2958], ["Pt", "4i", 0.1177, 0, 0.8353], ["Pt", "4i", 0.3367, 0, 0.7231], ["In", "2c", 0, 0, 0.5], ["In", "4i", 0.1624, 0, 0.4311], ["In", "4i", 0.3165, 0, 0.9706], ["In", "4i", 0.4969, 0, 0.7141]], "relaxed_in": "r²SCAN", "starting_structure": "a calculated one from the Alexandria database"}, "ground_state": {"method": "r²SCAN", "program": "dft", "energy_above_hull_meV_per_atom": 49, "magnetic_order": "none"}, "notes_on_the_results": {"notes": ["By Löwdin's projections in the DFT code, Pt1's d orbitals hold 9.16 electrons, and dxy + dx²−y² − (dxz + dyz)/2 − dz² is −0.09, with z along the axis of Vzz; Pt2's d orbitals hold 9.14 electrons, and dxy + dx²−y² − (dxz + dyz)/2 − dz² is +0.04, with z along the axis of Vzz. These counts move charge from anions to cations, so they compare only between sites with like neighbours, and to about 0.03 electron. A positive imbalance makes Vzz more positive, but uneven p orbitals, which aren't counted, often outweigh it.", "The gradient at Pt1 and Pt2 is what is left of large parts that cancel.", "At Ca1, Ca2, In1, In2, In3 and In4, a coarser mesh of k-points may change the gradient by up to a quarter, or by 0.04 × 10²¹ V/m² where it is small.", "We haven't compared a gradient at Pt1 and Pt2 with measurement, so the known error doesn't cover it.", "Where the asymmetry is near 1, Vzz's sign and axis say little."]}, "run_times": {"this_property": ["r²SCAN single point with electric field gradients (14 atoms, 675 k-points): 51 s on 16 vCPUs (Intel Xeon).", "r²SCAN single point with electric field gradients on a coarser k-mesh as a check (14 atoms, 288 k-points): 82 s on 4 vCPUs (Intel Xeon).", "r²SCAN single point (14 atoms, 288 k-points): 30 s on 16 vCPUs (AMD EPYC).", "Together these used 27 vCPU-minutes."]}}